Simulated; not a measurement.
{"formula": "CaLa2MgCo", "space_group": "P4/mmm", "property": "plasma frequency and Fermi velocity", "method": {"name": "r²SCAN", "program": "The DFT code and BoltzTraP2 26.3.1", "known_error": "In our tests on 28 metals, its plasma frequencies missed the measured ones by 13% in the median and were mostly too high, most of all in the magnets Fe and FeSn, at 1.7 and 2.6 times the measured."}, "notes": ["BoltzTraP2 interpolated the bands from 855 irreducible k-points. The sums over the Fermi surface are at 300 K, without spin–orbit coupling. The plasma frequency is Drude's, unscreened. All electrons are taken to have one mean free path λ, which isn't calculated. Correlations that make electrons heavier are left out.", "The remaining notes are on the crystal's structure and ground state.", "r²SCAN puts the magnetic metals Cr, Fe and Co too low in energy beside many of their compounds, so one that has been made can seem unstable, most of all where that element is among its competing phases."], "values": {"plasma_frequency_eV": 3.18, "rms_fermi_velocity_1e5_m_per_s": 3.92, "resistivity_times_mean_free_path_1e-16_ohm_m2": 21.2, "lowest_plasma_frequency_eV": 2.86, "highest_plasma_frequency_eV": 3.33, "resistivity_times_mean_free_path_along_best_axis_1e-16_ohm_m2": 19.7, "resistivity_times_mean_free_path_along_worst_axis_1e-16_ohm_m2": 25.0}, "structure": {"cell": {"a": 5.308, "c": 5.38}, "sites": [["Ca", "1a", 0, 0, 0], ["La", "2e", 0, 0.5, 0.5], ["Mg", "1c", 0.5, 0.5, 0], ["Co", "1d", 0.5, 0.5, 0.5]], "relaxed_in": "r²SCAN", "starting_structure": "a calculated one from the Alexandria database"}, "ground_state": {"method": "r²SCAN", "program": "dft", "energy_above_hull_meV_per_atom": 88, "magnetic_order": "none"}, "notes_on_the_results": {"notes": ["The plasma frequency is 3.33 eV in the ab plane and 2.86 along c, with a root mean square of 3.18. On their own k-mesh, these sums have 0.76 states per eV and atom at the Fermi level.", "The resistivity times λ is 19.7 × 10⁻¹⁶ Ω m² in the ab plane and 25.0 along c, with a harmonic mean of 21.2."]}, "run_times": {"this_property": ["r²SCAN single point with band energies, 2 runs (5 atoms, 288 k-points): 10 s (bands at 58 k-points) and 13 s (bands at 135 k-points) on 4 vCPUs (AMD EPYC).", "r²SCAN single point with band energies, 5 runs (5 atoms, 288 k-points): from 7 s (bands at 320 k-points) to 13 s (bands at 855 k-points) on 16 vCPUs (AMD EPYC), summing to 51 s.", "BoltzTraP2, band interpolation and Boltzmann transport, 4 runs (5 atoms, 5 bands): from 3 s (58 irreducible k-points) to 7 s (855 irreducible k-points) on 4 vCPUs (AMD EPYC), summing to 17 s.", "Together these used 16 vCPU-minutes."]}}